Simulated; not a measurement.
{"formula": "ZrCoIn5", "space_group": "P4/mmm", "property": "Bader charges", "method": {"name": "r²SCAN, with Bader's analysis of the density", "program": "our DFT code", "known_error": "In our tests on over 100 crystals, our DFT code's and VASP's mean charges of an element differed by 0.01 e in the median, and by about 0.3 e at most, in perchlorates, where our DFT code's match a calculation with all the electrons."}, "notes": ["Sites are numbered by element in the order of the structure's list, and are given only where an element's atoms differ by 0.05 e or more.", "A Bader charge is not an oxidation state: in a salt it's usually smaller, and in an alloy it also counts how the atoms share the space.", "Our own script averages the atoms' charges, and gives any maximum of the density on a bond between two like atoms of a non-metal or metalloid to those atoms.", "Electrons between the atoms, as in an electride, count as an atom's unless the density has a maximum there.", "The remaining notes are on the crystal's structure and ground state.", "r²SCAN puts the magnetic metals Cr, Fe and Co too low in energy beside many of their compounds, so one that has been made can seem unstable, most of all where that element is among its competing phases."], "structure": {"cell": {"a": 4.463, "c": 7.311}, "sites": [["Zr", "1a", 0, 0, 0], ["Co", "1b", 0, 0, 0.5], ["In", "1c", 0.5, 0.5, 0], ["In", "4i", 0, 0.5, 0.3024]], "relaxed_in": "r²SCAN", "starting_structure": "a calculated one from the Open Quantum Materials Database"}, "values": {"mean_charges_e": {"Zr": 1.2, "Co": -0.47, "In": -0.15}, "charges_of_unlike_sites_e": {"In1": -0.45, "In2": -0.07}, "mean_basin_volumes_Å3": {"Zr": 17.3, "Co": 15.1, "In": 22.6}}, "ground_state": {"method": "r²SCAN", "program": "our DFT code", "energy_above_hull_meV_per_atom": 42, "magnetic_order": "none"}, "run_times": {"this_property": ["Our DFT code, r²SCAN single point with Bader charges (7 atoms, 640 k-points): 23 s on 4 vCPUs (AMD EPYC)."]}}